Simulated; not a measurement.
{"formula": "RuAl", "space_group": "Pm-3m", "property": "dilute substitutional solute", "of": {"solute": "Co"}, "method": {"name": "r²SCAN supercell, relaxed in a fixed cell and corrected for its strain", "program": "dft", "known_error": "In pure non-magnetic metals, plain r²SCAN missed 22 measured heats of solution by 0.13 eV on average and up to 0.5, 32 changes of volume by 0.6 Å³ and up to 3.8, with transition metals' the worst, and 18 bindings with a vacancy by 0.07 eV and up to 0.2, and all three heats at saturation were 0.3 to 0.7 eV too high; no compound was checked."}, "notes": ["One atom of Co took the place of one of Ru or Al in a supercell of 64 atoms that repeats every 10.3 Å, and the atoms were relaxed in the fixed cell. Each of two unlike sites was calculated.", "No site between the atoms was calculated. Each relaxation kept its starting symmetry, so a lower form with less would have been missed. Zero-point motion and the entropy of vibrations are left out."], "structure": {"cell": {"a": 2.982}, "sites": [["Ru", "1a", 0, 0, 0], ["Al", "1b", 0.5, 0.5, 0.5]], "relaxed_in": "r²SCAN", "starting_structure": "a measured one from the Crystallography Open Database"}, "values": {"replaces": "Ru", "heat_of_solution_from_its_element_eV": -0.01, "chemical_potential_of_the_replaced_atom_for_that_heat_from_its_element_eV": -0.44, "heat_of_solution_at_saturation_eV": 0.15, "change_of_volume_Å3_per_solute_atom": -3.3}, "ground_state": {"method": "r²SCAN", "program": "dft", "energy_above_hull_meV_per_atom": 0, "magnetic_order": "none"}, "notes_on_the_results": {"notes": ["Its heat of solution on Ru is −0.01 eV, counted from ferromagnetic fcc Co (space group Fm-3m, lower in r²SCAN than its usual form). That is for the growth of the host that favours the solute most, with a chemical potential, counted from the element at 0 K, of −0.44 eV for Ru, in equilibrium with solid Ru₂Al₃ from the Materials Project. It would be 0.49 eV on Al, in the growth that favours each. At saturation the heat on Ru is 0.15 eV, with chemical potentials, counted from the elements at 0 K, of −0.16 eV for Co and −0.44 eV for Ru, in equilibrium with solid CoRuAl₂ from the Materials Project. The higher that is, the less dissolves. r²SCAN puts the magnetic metal Co too low in energy beside many of its compounds, so a heat that is counted from it may be some tenths of an eV too high, above all where the solute loses its moment.", "Relaxing moves the nearest atoms: 8 Al by 0.02 Å inwards on average; 6 Ru by 0.02 Å inwards on average. By the cell's stress and the host's bulk modulus, each atom of Co would shrink the crystal by 3.3 Å³, or 25% of a mean atom's volume. The Co has next to no moment."]}, "run_times": {"this_property": ["Choice of a supercell: 3 s on 16 vCPUs (AMD EPYC).", "r²SCAN single point, 3 runs (2 atoms, 6,912 k-points): 5 to 6 s each on 4 vCPUs (AMD EPYC), summing to 16 s.", "r²SCAN single point, 4 runs (64 atoms): from 17 s (3×3×3 k-mesh, spin-polarised) to 76 s (6×6×6 k-mesh, spin-polarised) on 16 vCPUs (AMD EPYC), summing to 2.6 min.", "r²SCAN relaxation in a fixed cell, 5 runs (64 atoms, 3×3×3 k-mesh): from 13 s (3 steps) to 30 s (spin-polarised, 4 steps) on 16 vCPUs (AMD EPYC), summing to 93 s.", "Together these used 68 vCPU-minutes.", "Its runs, timed or not, include those on the perfect crystal, but not any shared ones behind its elements' energies and its competing phases."]}}